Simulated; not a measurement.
{"formula": "Cu2GeS3", "space_group": "Cc", "property": "electric field gradients and quadrupole couplings", "method": {"name": "r²SCAN", "program": "dft", "known_error": "In our tests on 74 crystals, 83 quadrupole couplings of various elements lay typically 10% from the measured ones, and within 25% four times in five, though small ones can be far off."}, "notes": ["The gradients are for atoms at rest. Vzz is the tensor's principal value of largest size. A coupling is the size of eQVzz/h, for the isotope's tabulated quadrupole moment Q (Stone, IAEA, INDC(NDS)-0833, 2021). A site's number counts its element's sites in the structure's order.", "The remaining notes are on the crystal's structure and ground state.", "r²SCAN puts Cu's and Ag's filled d levels too high, so such a compound's gap is typically 0.6 to 1.1 eV too narrow, and can close."], "values": {"sites": {"Cu1": {"Vzz_1e21_V_per_m2": 3.32, "asymmetry": 0.5, "Vzz_axis": "along a", "isotope": "63Cu", "quadrupole_coupling_size_MHz": 17.7, "highest_NQR_line_MHz": 9.19}, "Cu2": {"Vzz_1e21_V_per_m2": 1.87, "asymmetry": 0.08, "Vzz_axis": "at 43° to its shortest bond (to S)", "isotope": "63Cu", "quadrupole_coupling_size_MHz": 9.95, "highest_NQR_line_MHz": 4.98}, "Ge": {"Vzz_1e21_V_per_m2": -7.62, "asymmetry": 0.71, "isotope": "73Ge", "quadrupole_coupling_size_MHz": 36.1, "highest_NQR_line_MHz": 5.76}, "S1": {"Vzz_1e21_V_per_m2": -11.8, "asymmetry": 0.72, "isotope": "33S", "quadrupole_coupling_size_MHz": 19.8, "highest_NQR_line_MHz": 10.7}, "S2": {"Vzz_1e21_V_per_m2": 14.4, "asymmetry": 0.1, "isotope": "33S", "quadrupole_coupling_size_MHz": 24.2, "highest_NQR_line_MHz": 12.1}, "S3": {"Vzz_1e21_V_per_m2": 14.0, "asymmetry": 0.08, "isotope": "33S", "quadrupole_coupling_size_MHz": 23.6, "highest_NQR_line_MHz": 11.8}}}, "structure": {"cell": {"a": 6.423, "b": 11.212, "c": 6.443, "beta": 109.04}, "sites": [["Cu", "4a", 0, 0.0847, 0], ["Cu", "4a", 0.0039, 0.2523, 0.4994], ["Ge", "4a", 0.0199, 0.4125, 0.0187], ["S", "4a", 0.3793, 0.0823, 0.1329], ["S", "4a", 0.3806, 0.2471, 0.626], ["S", "4a", 0.3839, 0.4155, 0.1242]], "relaxed_in": "r²SCAN", "starting_structure": "a calculated one from the Materials Project"}, "ground_state": {"method": "r²SCAN", "program": "dft", "energy_above_hull_meV_per_atom": 9, "magnetic_order": "none"}, "notes_on_the_results": {"notes": ["By Löwdin's projections, Cu1's d orbitals hold 9.79 electrons, and dxy + dx²−y² − (dxz + dyz)/2 − dz² is +0.02, with z along the axis of Vzz; Cu2's d orbitals hold 9.78 electrons, and dxy + dx²−y² − (dxz + dyz)/2 − dz² is +0.02, with z along the axis of Vzz. These counts move charge from anions to cations, so they compare only between sites with like neighbours, and to about 0.03 electron. A positive imbalance makes Vzz more positive, but uneven p orbitals, which aren't counted, often outweigh it."]}, "run_times": {"this_property": ["r²SCAN single point with electric field gradients (12 atoms, 192 k-points): 31 s on 4 vCPUs (AMD EPYC).", "r²SCAN single point (12 atoms, 192 k-points): 43 s on 4 vCPUs (AMD EPYC).", "Together these used 4.9 vCPU-minutes."]}}